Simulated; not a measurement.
{"formula": "MoSe6ICl6", "space_group": "P-1", "property": "relaxed structure and formation energy", "method": {"name": "r²SCAN+U+rVV10 (U = 2.7 eV on Mo)", "program": "dft", "known_error": "On oxides and halides with a U in our tests, it missed measured formation enthalpies by 0.03 eV per atom and volumes by 2% on average. Its competing phases and elements may have used any of our builds. Put on one zero, their energies agreed within 0.13 meV per atom in nine of ten, but about one magnetic run in fifty ended in another state."}, "notes": ["A learned potential took the relaxation's first steps, and DFT finished it. No distortion of lower symmetry was looked for, except any that an order of spins or orbitals brings, so the crystal may be unstable against one.", "The values with spin–orbit coupling rest on a further run, with no atom moved and the spins started along c. All the others leave it out.", "The hull is built from a list of measured and predicted phases of these elements, in the same method. Most of those were relaxed by a learned potential and then loosely by DFT, which in a few left the potential's cell as it was.", "The energies of the metals with a U, and of O₂, F₂ and Cl₂, each have a shift that is fitted to measured formation enthalpies.", "A label such as Se1 counts that element's sites, in the structure's order.", "Our list of phases has no other structure of this formula, so none was compared.", "r²SCAN+U+rVV10 can choose the wrong magnetic order, or give one to a crystal that really has none."], "caution": "Some of these results are doubtful; see the notes after them.", "structure": {"cell": {"a": 6.631, "b": 7.371, "c": 7.972, "alpha": 92.79, "beta": 98.57, "gamma": 94.92}, "sites": [["Mo", "1a", 0, 0, 0], ["Se", "2i", 0.3511, 0.7242, 0.6246], ["Se", "2i", 0.4323, 0.4798, 0.2252], ["Se", "2i", 0.4817, 0.2456, 0.6216], ["I", "1g", 0, 0.5, 0.5], ["Cl", "2i", 0.0934, 0.0164, 0.2963], ["Cl", "2i", 0.1297, 0.7161, 0.981], ["Cl", "2i", 0.3216, 0.1441, 0.9682]], "relaxed_in": "r²SCAN+U+rVV10 (U = 2.7 eV on Mo)", "before_relaxation": {"source": "a guess, made by putting other elements into another crystal's structure, and relaxing or resizing it with learned potentials", "space_group": "P-1", "cell": {"a": 6.68, "b": 7.601, "c": 8.183, "alpha": 94.39, "beta": 97.82, "gamma": 96.47}, "sites": [["Mo", "1a", 0, 0, 0], ["Se", "2i", 0.3607, 0.7201, 0.6296], ["Se", "2i", 0.4296, 0.4788, 0.2316], ["Se", "2i", 0.4749, 0.2541, 0.6133], ["I", "1g", 0, 0.5, 0.5], ["Cl", "2i", 0.0986, 0.0197, 0.2861], ["Cl", "2i", 0.1191, 0.7227, 0.9709], ["Cl", "2i", 0.3205, 0.1408, 0.9671]]}}, "values": {"formation_energy_eV_per_atom": -0.45, "energy_above_hull_meV_per_atom": 47, "band_gap_eV": 0.35, "gap_is_direct": false, "least_direct_gap_eV": 0.42, "density_g_per_cm3": 3.94, "volume_Å3_per_atom": 27.37, "magnetic_order": "ferromagnetic", "kind_of_order_is_decided_in_this_method": false, "net_moment_μB_per_formula_unit": 1.0, "formation_energy_with_spin_orbit_eV_per_atom": -0.451, "band_gap_with_spin_orbit_eV": 0.31, "dimensions_of_bonding": 1, "is_polar": false, "nearest_neighbours_Å": {"Se–Se": 2.3, "Mo–Cl": 2.34, "Se–I": 2.76}, "neighbours": {"Mo": "6 Cl (2 at 2.34 and 4 at 2.35 Å) [MoCl₆ octahedron]", "Se1": "2 Se at 2.40 and 2.41 Å (99° apart) and 1 I at 2.76 Å", "Se2 and Se3": "2 Se at 2.30 to 2.41 Å (104° apart)", "I": "2 Se at 2.76 Å (180° apart)", "Cl1, Cl2 and Cl3": "1 Mo at 2.34 to 2.35 Å"}, "lowest_mixture_of_other_formulas": [{"formula": "Se3Cl2", "space_group": "P2_1/c", "share_of_atoms": 0.536, "formation_energy_eV_per_atom": -0.228, "structure_is_by_analogy": true}, {"formula": "MoCl3", "space_group": "C2/m", "share_of_atoms": 0.286, "formation_energy_eV_per_atom": -1.308, "structure_is_from": "the Materials Project"}, {"formula": "SeI3", "space_group": "C2/m", "share_of_atoms": 0.095, "formation_energy_eV_per_atom": -0.006, "structure_is_from": "OQMD"}, {"formula": "Se", "share_of_atoms": 0.083}], "energy_above_that_mixture_meV_per_atom": 47}, "notes_on_the_results": {"notes": ["The lowest orders that were compared lie within 1 meV per magnetic atom of each other, so in this method the crystal would order only below about 10 K, if at all, unless other pairs of spins couple more strongly.", "The strongest bonds, judged by their lengths, form chains and separate MoCl₆ groups, and the shortest contact between those is Se–Cl at 3.10 Å.", "The formation energy is relative to Mo's fitted energy, trigonal Se, solid I₂ and Cl₂'s fitted energy.", "The magnetic order is undecided, since the lowest states are too close to rank with confidence.", "The gap depends on the order: in r²SCAN+U+rVV10 and on the same k-points, another state, with opposed spins and no net moment, has a gap that is 0.07 eV wider.", "Occupations of the d shells' natural orbitals, out of 1 for each spin, with U = 2.7 eV on Mo: Mo, majority 0.98, 0.51, 0.48, 0.45, 0.39 and minority 0.43 × 2, 0.27 × 2, 0.20.", "The electrons with a U may settle in several states, and this is the lowest that a search found in this cell.", "The band gap is indirect, from the zone-boundary point k = (0, 0, 0.5) to a point near k = (0.14, −0.46, 0.42). Both edges of the gap belong to the majority spin. The least direct gap within one spin lies at a point near k = (0.06, 0.43, 0.42). Here k is in the reciprocal axes of the conventional cell.", "Spin–orbit coupling changes the gap by at most a third, and on average narrows the direct gaps by under a third of the least one, so the bands are taken not to be inverted by it.", "The gap in r²SCAN+U+rVV10 may be too narrow, but a U on Mo or W can also open a gap in a crystal that is really a metal."]}, "run_times": {"relaxation_and_ground_state": ["The learned potential PET-MAD, first guess at the structure, which DFT may not use (14 atoms): 9 s on 4 vCPUs (AMD EPYC).", "r²SCAN+U+rVV10 single point, 21 runs: from 9 s (14 atoms, 48 k-points, spin-polarised, light settings) to 56 s (14 atoms, 128 k-points, spin-polarised) on 16 vCPUs, summing to 8.4 min.", "r²SCAN+U+rVV10 search for the lowest filling of the orbitals, 2 runs (14 atoms, 8 k-points, spin-polarised, light settings): 81 s to 7.6 min each on 4 vCPUs (Intel Xeon).", "r²SCAN+U+rVV10 relaxation, 4 runs (spin-polarised): from 56 s (14 atoms, 120 k-points, 2 steps) to 4.7 min (28 atoms, 60 k-points, 2 steps) on 16 vCPUs (Intel Xeon), summing to 8.2 min.", "r²SCAN+U+rVV10 single point with band energies, 5 runs (14 atoms, spin-polarised): from 24 s (36 k-points, bands at 17 k-points) to 96 s (120 k-points, bands at 197 k-points) on 16 vCPUs (Intel Xeon), summing to 4.6 min.", "r²SCAN+U+rVV10+SOC single point with band energies, 2 runs (14 atoms, 36 k-points): 74 s (bands at 17 k-points) and 86 s (with a search for the band edges over many further k-points) on 16 vCPUs (Intel Xeon).", "Together these used 7.0 vCPU-hours."]}}